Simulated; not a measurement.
{"formula": "Pt2Cu3", "space_group": "R-3m", "property": "optical response and colour of a metal", "method": {"name": "r²SCAN", "program": "dft", "known_error": "In our tests on 21 metals, its reflectance near 633 nm missed the measured one by 4 percentage points in the median, but by 19 to 28 in copper, TiN and AuAl₂, and in an earlier test by 38 in VN."}, "notes": ["The spectrum is that of independent particles, without local fields or spin–orbit coupling. The free electrons' damping isn't calculated, but taken as 0.1 eV. The transitions between bands are smeared by 0.1 eV, and their lifetimes, which would smooth peaks and dips, are left out.", "A reflectance is a flat surface's at normal incidence, and the colour is that of its mirror reflection in daylight. They and ε are means over polarisations. The film is free-standing and has that mean ε, and the sunlight is AM1.5G. The sphere is far smaller than the wavelength, and a value for a range is a mean over photon energy.", "r²SCAN puts the filled d bands of Cu too high, so any transitions from them begin too low, in a true metal by some tenths of an eV.", "The lowest plasmon is taken as the first energy at which ε₁ rises through zero with an ε₂ under 2, or under 5 if that zero is sharp."], "caution": "The crystal's structure or ground state is in some doubt; see the notes after the results.", "structure": {"cell": {"a": 2.694, "c": 31.649}, "sites": [["Pt", "6c", 0, 0, 0.4011], ["Cu", "3a", 0, 0, 0], ["Cu", "6c", 0, 0, 0.1973]], "relaxed_in": "r²SCAN", "starting_structure": "a calculated one from the Alexandria database"}, "values": {"unscreened_plasma_energy_of_free_electrons_eV": 7.02, "least_unscreened_plasma_energy_over_polarisations_eV": 5.32, "polarisation_of_plasmon_and_onset": "across c", "lowest_plasmon_eV": null, "interband_onset_eV": null, "reflectance_percent": {"450 nm": 58, "550 nm": 67, "633 nm": 73, "650 nm": 73}, "permittivity_at_633_nm": {"ε1": -15, "ε2": 16}, "interband_ε2": {"0.5 eV": 40, "0.75 eV": 78, "1 eV": 44, "1.25 eV": 28, "1.5 eV": 25, "2 eV": 15, "3 eV": 10, "5 eV": 5.0}, "plasmonic_quality_−ε1/ε2_at_633_nm": 0.97, "colour_CIELAB": {"L*": 86, "a*": 1, "b*": 8, "C*": 8}, "sunlight_absorbed_by_an_opaque_piece_percent": 27, "daylight_through_a_10_nm_film_percent": 28, "width_of_hyperbolic_range_eV": 0.0, "absorption_of_a_small_sphere_in_water_um2_per_um3": {"400 to 700 nm": 19, "700 to 1350 nm": 3.0}, "mean_interband_ε2_from_800_to_2500_nm": 45}, "ground_state": {"method": "r²SCAN", "program": "dft", "energy_above_hull_meV_per_atom": 33, "magnetic_order": "none"}, "notes_on_the_results": {"notes": ["The free electrons' plasma energy is 7.02 eV (7.7 across c and 5.3 along c). The plasmon is given for light polarised across c, where the crystal conducts best. That polarisation's ε₁ first rises through zero at 5.87 eV, but with an ε₂ of 4.8 that is too damped to count as a plasmon. With such a loss a zero counts only if its width is under a fifth of its energy, and this one's width is more than that energy. That polarisation has no plasmon up to 24 eV.", "Up to 8 eV, the mean ε₂ of the transitions between bands has a local peak of 80 at 0.7 eV. For light polarised across c, the ε₂ of the transitions between bands is already over 1 at 0.3 eV, the lowest energy that is looked at, so no onset is given.", "The absorption of a small sphere of it in water has no strong, clear peak between 0.5 and 5 eV, but rises to 85 μm² per μm³ by 5 eV. The sphere's plasmon needs ε₁ near −3.5 and a small ε₂.", "From 7.08 eV to 8 eV, the highest that is looked at, ε₁ is negative for one polarisation and positive for another, and that is the widest of several such stretches. But to count as hyperbolic it has to be larger in size than ε₂ in both, and no such range is 0.05 eV wide. Within that stretch it comes nearest at 7.56 eV, where ε is −0.31 + 4.3i across c and 0.32 + 3.5i along c.", "The remaining notes are on the crystal's structure and ground state.", "Learned potentials relaxed some other structures of this formula and put them higher, and DFT didn't calculate them, so one may still be lower."]}, "run_times": {"this_property": ["r²SCAN single point with independent-particle optics (5 atoms, 1,024 k-points, 32 empty bands): 8.1 min on 4 vCPUs (AMD EPYC)."]}}